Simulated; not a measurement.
{"formula": "VO2", "space_group": "P2_1/c", "property": "magnetic ground state among collinear orders", "method": {"name": "r²SCAN+U (U = 1 eV on V)", "program": "dft", "known_error": "On oxides and halides with a U in our tests, it told rightly whether a magnet has a net moment or is an antiferromagnet in 158 of 184, missed measured ordered moments by 0.3 μB on average, and gave an order to 10 of 11 that really have none. Its competing phases and elements may have used one too. Put on one zero, their energies agreed within 0.13 meV per atom in nine of ten, but about one magnetic run in fifty ended in another state."}, "notes": ["The moments are spins alone, and a site's is that within a sphere whose radius is about 0.4 of its atom's shortest bond.", "A label such as O1 counts that element's sites, in the structure's order.", "A real form can lie above another if it is made at high pressure or temperature. DFT can also misrank two forms, as r²SCAN puts rutile above anatase, and hcp Co above bcc.", "A U can give moments to a compound with one d electron that really has none, as it does the metal SrVO₃, and VO₂, whose ions really pair."], "caution": "Some of these results are doubtful; see the notes after them.", "structure": {"cell": {"a": 5.362, "b": 4.457, "c": 5.35, "beta": 111.94}, "sites": [["V", "4e", 0.2482, 0.01, 0.2364], ["O", "4e", 0.1021, 0.7019, 0.4053], ["O", "4e", 0.4017, 0.2005, 0.6085]], "relaxed_in": "r²SCAN+U (U = 1 eV on V)", "starting_structure": "a measured one from the Crystallography Open Database"}, "values": {"magnetic_order": "ferromagnetic", "kind_of_order_is_decided_in_this_method": false, "net_moment_μB_per_formula_unit": 1.0, "magnetisation_T": 0.39, "site_moments_μB": {"V": 0.82, "O1": -0.04, "O2": -0.06}, "list_of_orders": [{"order": "parallel spins", "energy_meV_per_magnetic_atom": 0}, {"order": "spins opposed in all of the V–V pairs at 2.91 Å, none at 3.09 Å, none at 3.46 Å and none at 3.54 Å", "energy_meV_per_magnetic_atom": 4.3}, {"order": "spins opposed in none of the V–V pairs at 2.91 Å, all at 3.09 Å, all at 3.46 Å and none at 3.54 Å", "energy_meV_per_magnetic_atom": 11.3}, {"order": "spins opposed in half of the V–V pairs at 2.91 Å, half at 3.09 Å, half at 3.46 Å and none at 3.54 Å", "energy_meV_per_magnetic_atom": 12.7}]}, "measured": ["Measurements find no magnetic order, down to 10 K, by magnetic susceptibility, on a polycrystal (Zhang et al., Scientific Reports, 2018)."], "ground_state": {"method": "r²SCAN+U", "program": "dft", "energy_above_hull_meV_per_atom": 9}, "notes_on_the_results": {"notes": ["By their coarse meshes of k-points, the list's energies can be several meV off.", "The crystal lies 9 meV per atom above another structure of this formula, one from our own calculations in space group P2_1/c too but with its atoms arranged differently.", "The magnetic order is undecided, since the lowest states are too close to rank with confidence. One of them has opposed spins and no net moment, and the values are for another.", "This is the lowest state found from 15 collinear starts. The list's distances and energies, per V, are from rougher runs with fewer k-points, on the structure relaxed from parallel spins. With the two compared states relaxed and with the full k-points, the best other state lies 0.4 meV per V higher. The best other state turns over less often than the simplest orders do, as with two layers up and two down. Against parallel spins, one of the simplest lies at +11.0 meV per V with the full k-points, and any that had only a rougher run may lie lower. The gap depends on the order: in r²SCAN+U and on the same k-points, another state, with opposed spins and no net moment, has a gap that is 0.41 eV wider. The list leaves out further states, from +13.1 up.", "The electrons with a U may settle in several states, and this is the lowest that a search found in this cell."]}}